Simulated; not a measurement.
{"material": "amorphous Si₇₄Y₁₅Ge₁₁ oxide", "nominal_atomic_percent": {"Ge": 3.76, "O": 65.81, "Si": 25.3, "Y": 5.13}, "how_its_cells_were_made": "The learned potential PET-MAD-S 1.6 cooled 6 melts of about 100 atoms (starting temperature 3900 to 4400 K) at 85 to 96 K/ps, with its pressure corrected to DFT's, to 45% of their starting temperature, and then to 300 K in a few ps. VASP, in r²SCAN+rVV10 without spin, then relaxed each glass's atoms and volume at 0 K. Springs kept the hot anions from pairing. So fast a quench leaves more disorder than a real glass has, and the composition may really crystallise or unmix.", "cell": "Number 3 of 6. One cell's values scatter about the glass's.", "atoms_in_the_cell": {"Ge": 3, "O": 65, "Si": 25, "Y": 6}, "structure": {"method": "A learned potential's quench, last relaxed in r²SCAN+rVV10 by our DFT code.", "cubic_cell_side_angstrom": 11.266, "positions_angstrom": {"Ge": [[6.13, 4.69, 0.02], [8.8, 9.0, 2.96], [5.8, 2.4, 8.98]], "O": [[1.1, 1.15, 2.04], [5.54, 3.23, 10.46], [6.28, 6.06, 10.19], [7.74, 8.11, 11.22], [11.17, 5.42, 0.32], [2.03, 3.0, 6.99], [5.61, 8.56, 5.53], [7.52, 4.53, 0.97], [6.98, 3.26, 8.04], [9.76, 0.15, 6.5], [8.94, 6.04, 10.28], [8.07, 7.74, 5.89], [3.43, 3.33, 2.77], [10.74, 3.33, 5.94], [0.18, 0.95, 8.41], [7.66, 7.63, 8.55], [1.56, 3.37, 0.74], [1.19, 7.96, 6.6], [1.79, 5.68, 1.99], [5.86, 4.04, 3.27], [6.89, 3.9, 5.55], [8.24, 5.43, 7.21], [5.62, 5.49, 7.29], [2.8, 9.8, 9.05], [4.29, 2.41, 8.0], [6.14, 0.72, 9.01], [1.67, 9.59, 0.83], [5.02, 0.02, 5.16], [10.08, 7.2, 7.53], [10.1, 9.36, 10.69], [7.78, 10.58, 10.41], [3.38, 4.93, 8.47], [3.93, 5.84, 3.39], [7.3, 10.53, 6.11], [2.87, 8.09, 2.63], [3.36, 6.37, 6.28], [4.15, 2.61, 5.24], [8.63, 10.03, 1.56], [0.97, 5.38, 6.66], [4.65, 10.11, 7.27], [5.46, 0.0, 0.21], [3.79, 10.48, 2.13], [4.71, 4.95, 1.02], [10.96, 3.42, 9.34], [6.49, 6.27, 4.47], [2.36, 1.28, 4.25], [3.28, 1.32, 0.59], [11.09, 9.72, 7.94], [9.55, 7.51, 2.6], [7.15, 8.61, 3.48], [10.86, 4.11, 2.45], [5.32, 1.33, 2.41], [8.19, 1.24, 4.61], [1.49, 10.21, 3.42], [2.16, 2.67, 9.43], [10.96, 0.98, 4.12], [1.73, 3.82, 4.63], [0.68, 7.59, 9.21], [1.3, 11.22, 6.32], [5.48, 9.48, 9.6], [1.59, 6.66, 4.39], [0.77, 1.18, 10.8], [4.25, 7.57, 8.38], [8.46, 4.59, 3.58], [9.28, 9.99, 4.33]], "Si": [[2.94, 2.81, 4.21], [5.73, 10.11, 6.01], [11.22, 11.19, 7.16], [2.44, 9.59, 2.21], [0.75, 4.59, 1.42], [8.67, 11.11, 5.33], [2.99, 3.38, 8.27], [7.01, 4.8, 4.16], [8.64, 9.51, 0.01], [7.64, 6.97, 10.07], [8.48, 7.05, 7.28], [6.21, 10.81, 10.16], [1.79, 6.62, 5.96], [4.18, 6.14, 7.65], [0.95, 3.86, 6.06], [1.06, 0.5, 3.52], [1.75, 1.77, 0.74], [0.14, 8.14, 7.81], [2.53, 6.6, 3.08], [6.84, 7.8, 4.81], [4.2, 9.2, 8.63], [6.9, 4.53, 7.06], [4.46, 0.48, 1.37], [0.59, 2.13, 9.45], [4.47, 4.56, 2.55]], "Y": [[6.02, 1.79, 4.27], [10.84, 5.58, 9.49], [3.26, 0.72, 6.38], [9.89, 2.81, 4.06], [0.87, 9.82, 10.23], [9.27, 5.64, 1.57]]}}, "density": {"method": "The volume that VASP's r²SCAN+rVV10 gave after the learned potential's quench.", "known_error": "It was 4% from the measured density (root mean square) in 45 oxide glasses and dense films.", "g_per_cm3": 2.9}, "thermal_conductivity": {"method": "Calculated by the harmonic theory of Allen and Feldman, in r²SCAN+rVV10 without spin, by our plane-wave PAW DFT code. That relaxed the cell's atoms again at its volume, to 0.003 eV/Å, and found its force constants by perturbation theory, at 500 eV and Γ. They were interpolated to 4×4×4 wavevectors, with the long-ranged forces of the Born charges. A mode's diffusivity sums its couplings to the others by the heat flux, and we gave that sum's delta function a Gaussian's standard deviation of 1.4 meV, which is four spacings of the lower half of the modes. The modes have Bose–Einstein statistics, and the structure is frozen at every temperature. Anharmonicity, the long free paths of sound waves, any electrons' heat and a film's interfaces are left out.", "known_error": "It usually reads low, and it failed its check on films. For about 55 bulk oxide glasses at room temperature, it gave a median 0.8 of the measured value, and 0.65 to 1.1 for eight in ten. About a quarter of those were measured as diffusivities, which we multiplied by our own heat capacities. For 19 oxide and nitride films the median was 0.8 too, but that range was 0.5 to 1.6, and it predicted the changes between one laboratory's films no better than assuming none. In–Zn and In–Ga–Zn oxides read 0.45 to 0.75, and no oxide of Hf or Zr could be checked. Other temperatures are nearly unchecked, and the cold values can be much lower still, as Si₃N₄'s was at 100 K.", "at_300_k_w_per_m_k": 0.723, "along_x_y_and_z_at_300_k_w_per_m_k": [0.645, 0.822, 0.701], "by_temperature_w_per_m_k": {"100 K": 0.39, "150 K": 0.523, "200 K": 0.612, "250 K": 0.675, "300 K": 0.723, "400 K": 0.79, "500 K": 0.832, "600 K": 0.861}}, "dielectric_response": {"method": "Perturbation theory in r²SCAN+rVV10 by our DFT code, on a shifted 2×2×2 mesh, with the ions' part from the harmonic modes at Γ. One soft mode can dominate that part in a cell.", "known_error": "These weren't themselves checked against measurements. In 356 oxide cells both constants were a median 2% above those of a method in VASP, whose static constant erred by about 25% against measured oxides. That one was 1.6 to 1.8 times too high for five of nine films with much La or Zr, and only 0.4 to 0.6 of the four highest measured constants, those of Nb₂O₅, SrTa₂O₆, LaLuO₃ and a bismuth borate.", "electronic_dielectric_constant": 2.48, "static_dielectric_constant": 5.7, "mean_born_charges_e": {"Ge": 3.24, "O": -1.73, "Si": 3.28, "Y": 3.52}}, "run_times": ["r²SCAN+rVV10 relaxation, perturbation theory with a field and Allen–Feldman sums in our DFT code (99 atoms): 429 s on 16 vCPUs (AMD EPYC)."]}